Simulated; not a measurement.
{"formula": "SnMoO4", "space_group": "I4_1md", "property": "piezoelectric response", "method": {"name": "r²SCAN+U (U = 2.7 eV on Mo), from the Berry phases and stresses of strained cells, the Born charges and the vibrations at Γ, at 0 K, with those charges from Berry phases, and with the electronic permittivity in HSE06, in its magnetic order", "program": "dft", "known_error": "In our tests of r²SCAN on three crystals like wurtzite, d₃₃ was 2 to 20% from the measured one, and a soft crystal's coefficients, or those whose electrons' and atoms' parts largely cancel, can be much further off; none of those tests was on a magnet or was in r²SCAN+U."}, "notes": ["Perturbation theory here doesn't take r²SCAN with spin, so the electronic permittivity, on which k² and g rest in part, is HSE06's. In our tests HSE06's electronic permittivity was 5% below the measured one in MnO, and 7 to 25% below PBEsol+U's in four oxides.", "The coefficients are the independent ones of one domain, in Voigt's notation, with x along a and y in the plane of a and b. e is for a held strain, and d for a free crystal.", "HSE06, or a U, can also open a gap in a crystal that is really a metal, and an insulator's response then doesn't apply to it.", "The remaining notes are on the crystal's structure and ground state.", "Without a U, r²SCAN can turn an insulating oxide or halide with moments into a metal.", "r²SCAN can give a metal moments that are too large, or that the real one lacks, and can choose the wrong order."], "caution": "Some of these results are doubtful; see the notes after them.", "structure": {"cell": {"a": 6.639, "c": 6.411}, "sites": [["Sn", "4a", 0, 0, 0], ["Mo", "4a", 0, 0, 0.5002], ["O", "8b", 0, 0.1931, 0.2509], ["O", "8b", 0, 0.1977, 0.7454]], "relaxed_in": "r²SCAN", "starting_structure": "a calculated one, made by putting other elements into a structure from the Materials Project or the Crystallography Open Database and relaxing it with the learned potential PET-OMat"}, "values": {"largest_longitudinal_e_C_per_m2": 0.38, "largest_longitudinal_d_pC_per_N": 2.3, "largest_shear_d_pC_per_N": 5.8, "size_of_hydrostatic_d_pC_per_N": 0.2, "largest_longitudinal_g_mV_m_per_N": 14.6, "largest_thickness_coupling_k2_percent": 0.3, "largest_shear_thickness_coupling_k2_percent": 1.5, "largest_clamped_film_e31f_C_per_m2": 0.65, "largest_harvesting_figure_GPa": 2.6, "e_C_per_m2": {"e15": -0.48, "e31": -0.08, "e33": 0.12}, "d_pC_per_N": {"d15": -5.8, "d31": -0.4, "d33": 0.5}, "elastic_constants_GPa": {"C11": 456, "C12": 29.2, "C13": 169, "C33": 438, "C44": 82.8, "C66": 39.5}}, "ground_state": {"method": "r²SCAN", "program": "dft", "energy_above_hull_meV_per_atom": 72, "magnetic_order": "ferromagnetic"}, "notes_on_the_results": {"notes": ["In r²SCAN the gap is under 0.3 eV, so the crystal was relaxed again in r²SCAN+U, with a U of 2.7 eV on Mo. These results are for that crystal, and the structure that is given is the one from which it began. The new cell is 0.6% larger, and its gap on the k-mesh is 0.48 eV.", "The longitudinal e is largest in size along any direction 57° from c, at −0.38 C/m². Of that, −0.09 comes from the electrons with the atoms held, and −0.29 from the atoms' shifts, to which the vibration at 485 cm⁻¹ (96% O, by kinetic energy) gives −0.23.", "A plate's most nearly longitudinal thickness vibration has a coupling k² of up to 0.3%, with the plate's normal along (x, y, z) = (0.61, 0.61, 0.51). Along it, the static permittivity with the cell held is 18.1, and the stiffness against stretching is 313 GPa. A shear thickness vibration's k² is up to 1.5%, with the normal along any direction normal to c. Its motion is along (x, y, z) = (0.00, 0.00, 1.00) if the normal lies along x, with an e of 0.48 C/m² in size and a stiffness at zero field of 82.8 GPa. The static permittivity along that normal is 20.2.", "In a film that its substrate holds in the plane, the transverse coefficient e₃₁,f, which is the charge on its faces for a stretch in the plane, is up to 0.65 C/m² in size, with the film's normal along any direction 61° from c. With that normal, e₃₁,f is +0.65 C/m² for a stretch along (x, y, z) = (−0.49, 0.00, 0.87) if the normal lies between x and z, against +0.12 for one across that. Of the +0.65, +0.22 comes from the electrons with the atoms held, and +0.43 from the atoms' shifts, to which the vibration at 485 cm⁻¹ (96% O, by kinetic energy) gives +0.39. The harvesting figure e₃₁,f²/ε is up to 2.6 GPa, with the normal along any direction 59° from c, where e₃₁,f is 0.64 C/m² in size and the film's relative permittivity is 18.1.", "In size, the largest longitudinal d is 2.3 pC/N, along any direction 56° from c. The largest voltage coefficient g of a plate with electrodes on its faces, which is d over the free crystal's permittivity, both along its normal, is 14.6 mV m/N, along any direction 52° from c. The largest shear coefficient of any cut is 5.8 pC/N in size, with the field along any direction normal to c, and the shear in a plane that contains the field. The hydrostatic coefficient, which is the polarisation that an equal pressure on all sides gives, is 0.2 pC/N in size. For a field along the polar axis, in whichever sense gives the larger result, the least of the three principal strain coefficients is −0.4 pC/N. That is no further from zero than its error of 0.8 pC/N, so its sign isn't settled.", "The crystal has no gap in r²SCAN, and a separate run found one of 0.51 eV in HSE06. That gap is without spin–orbit coupling, which could narrow or close it.", "For comparison, the crystal was relaxed again and calculated wholly in PBEsol, with a U of 4.38 eV on Mo. Against the new cell's, its volume there is the same. That gives a largest longitudinal e of 0.23 C/m² and d of 1.3 pC/N. That relaxation, and any run in PBEsol with phonons or Berry phases, count in this record's times, but not in its values."]}, "run_times": {"this_property": ["r²SCAN+U single point, 10 runs (12 atoms, spin-polarised): from 7 s (32 k-points, light settings) to 16 s (256 k-points) on 4 vCPUs (AMD EPYC), summing to 1.8 min.", "r²SCAN+U search for the lowest filling of the orbitals, 2 runs (12 atoms, 3×3×3 k-mesh, spin-polarised, light settings): 6 to 26 s each on 4 vCPUs (AMD EPYC).", "r²SCAN+U relaxation (12 atoms, 5×5×5 k-mesh, spin-polarised, 6 steps): 16 s on 16 vCPUs (AMD EPYC).", "r²SCAN+U single point with band energies (12 atoms, 256 k-points, bands at 84 k-points, spin-polarised): 13 s on 16 vCPUs (AMD EPYC).", "r²SCAN+U single point with band energies, 3 runs (12 atoms, 256 k-points, spin-polarised): from 20 s (bands at 4 k-points) to 24 s (bands at 10 k-points) on 4 vCPUs (AMD EPYC), summing to 65 s.", "r²SCAN+U finite-difference Γ-point phonons with their ground state (12 atoms, 192 k-points, spin-polarised): 4.5 min on 16 vCPUs (AMD EPYC).", "r²SCAN+U single point with Berry-phase polarisation, 4 runs (12 atoms, spin-polarised): from 64 s to 95 s (both of those: 6×6×6 k-mesh) on 4 vCPUs (AMD EPYC), summing to 5.7 min.", "r²SCAN+U single point with Berry-phase polarisation, 16 runs (12 atoms, spin-polarised): from 31 s to 2.7 min (both of those: 7×7×7 k-mesh) on 16 vCPUs (AMD EPYC), summing to 17 min.", "HSE06 single point (12 atoms, 4×4×4 k-mesh, spin-polarised): 67 s on 16 vCPUs (AMD EPYC).", "HSE06 DFPT permittivity and Born charges with their ground state (12 atoms, 4×4×4 k-mesh, 4×4×4 k-mesh for the field's response in a reduced basis, 3×3×3 k-mesh for the exact exchange in that response, spin-polarised): 15 min on 32 vCPUs (AMD EPYC).", "PBEsol+U single point, 5 runs (12 atoms, spin-polarised): from 6 s (32 k-points, light settings) to 18 s (256 k-points) on 4 vCPUs (AMD EPYC), summing to 50 s.", "PBEsol+U search for the lowest filling of the orbitals, 2 runs (12 atoms, 3×3×3 k-mesh, spin-polarised, light settings): 5 to 22 s each on 4 vCPUs (AMD EPYC).", "PBEsol+U relaxation (12 atoms, 5×5×5 k-mesh, spin-polarised, 5 steps): 17 s on 4 vCPUs (AMD EPYC).", "PBEsol+U single point with band energies, 5 runs (12 atoms, 256 k-points, spin-polarised): from 14 s (bands at 7 k-points) to 32 s (bands at 84 k-points) on 4 vCPUs (AMD EPYC), summing to 1.8 min.", "PBEsol+U DFPT Γ-point phonons, permittivity and Born charges with their ground state (12 atoms, 192 k-points, 384-point k-mesh for the field's response in a reduced basis, spin-polarised): 5.0 min on 16 vCPUs (AMD EPYC).", "PBEsol+U single point with Berry-phase polarisation, 5 runs (12 atoms, 6×6×6 k-mesh, spin-polarised): 49 to 93 s each on 4 vCPUs (AMD EPYC), summing to 6.0 min.", "Together these used 17 vCPU-hours."]}}